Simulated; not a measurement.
{"formula": "CsAg5Te3", "space_group": "P4_2/mnm", "property": "the gap, split-off energies, and Rashba and valley splittings of an insulator", "method": {"name": "a study of the band edges with spin–orbit coupling, starting from the crystal as relaxed in r²SCAN+rVV10", "program": "dft", "settings": {"functional": "r2SCAN"}, "run_in": "r²SCAN with spin–orbit coupling", "as_run": ["The DFT code calculated the crystal again in r²SCAN with spin–orbit coupling, self-consistently and with no atom moved."], "in_general": "The DFT code finds the band edges self-consistently with spin–orbit coupling, on the ground state's structure. A Rashba or other linear coefficient is half the slope at which the spins' branches part, from where time reversal joins them. In r²SCAN, split-off energies lie typically 5% under the measurements in Carrier and Wei (arXiv:cond-mat/0403409). One giant Rashba splitting matches Sakano's photoemission (arXiv:1205.3005). The gaps are too narrow. The DFT code gives the levels and spins. Our own scripts take their differences and slopes, and take the crystal field out of a split-off energy by Hopfield's model."}, "notes": ["The DFT code calculated the crystal again in r²SCAN with spin–orbit coupling, self-consistently and with no atom moved.", "The crystal has an inversion, which with time reversal keeps every level twofold, so no band's spins are split."], "values": {"band_gap_with_spin–orbit_coupling_in_r²SCAN_in_eV": 0.1, "split-off_energy_of_the_valence_edge_in_r²SCAN_in_eV": null, "spin_splitting_at_the_valence_edge_in_r²SCAN_in_meV": 0, "linear_coefficient_of_the_valence_edge's_spin_splitting_in_r²SCAN_in_eV_Å": 0, "share_of_Rashba's_pattern_in_the_valence_edge's_spins_in_r²SCAN_in_%": 0, "share_of_the_valence_edge's_spins_on_one_axis_in_r²SCAN_in_%": null, "overall_share_of_the_valence_edge's_spins_on_one_axis_in_r²SCAN_in_%": null, "split-off_energy_of_the_conduction_edge_in_r²SCAN_in_eV": null, "spin_splitting_at_the_conduction_edge_in_r²SCAN_in_meV": 0, "linear_coefficient_of_the_conduction_edge's_spin_splitting_in_r²SCAN_in_eV_Å": 0, "share_of_Rashba's_pattern_in_the_conduction_edge's_spins_in_r²SCAN_in_%": 0, "share_of_the_conduction_edge's_spins_on_one_axis_in_r²SCAN_in_%": null, "overall_share_of_the_conduction_edge's_spins_on_one_axis_in_r²SCAN_in_%": null, "valley_splitting_of_the_valence_edge_in_r²SCAN_in_meV": 0}, "structure": {"cell": {"a": 14.619, "c": 4.547}, "sites": [["Cs", "4f", 0.1114, 0.1114, 0], ["Ag", "4g", 0.1802, 0.8198, 0], ["Ag", "8i", 0.0143, 0.3977, 0], ["Ag", "8i", 0.211, 0.415, 0], ["Te", "4f", 0.3998, 0.3998, 0], ["Te", "8i", 0.1765, 0.6146, 0]], "relaxed_in": "r²SCAN+rVV10", "starting_structure": "a measured one from the Crystallography Open Database"}, "notes_on_the_results": {"notes": ["Band gap with the coupling: 0.10 eV, direct, at Γ, against 0.20 eV without it.", "Without the coupling, the valence edge at Γ has three levels within 92 meV. With it, the second pair of levels there lies 143 meV lower than the first, and the third 196 meV lower. The closest fit to one threefold level has a split-off energy of 148 meV, with the reverse of the coupling's sign in p orbitals. That doesn't count as a value, since without the coupling another level lies only 158 meV beyond them, and may be among those pairs.", "Without the coupling, the conduction edge isn't a threefold level that lies clear of the other bands, so it gets no split-off energy."]}, "run_times": {"this_calculation": ["r²SCAN single point (36 atoms, 12 k-points): 41 s on 4 vCPUs (AMD EPYC).", "r²SCAN single point (36 atoms, 40 k-points): 25 s on 16 vCPUs (AMD EPYC).", "r²SCAN single point with band energies, 2 runs (36 atoms, 32 k-points): 27 s (bands at 3 k-points) and 40 s (bands at 33 k-points) on 16 vCPUs.", "r²SCAN+SOC single point with band energies (36 atoms, 16 k-points, with a search for the band edges over many further k-points): 68 s on 16 vCPUs (AMD EPYC).", "Together these used 45 vCPU-minutes."]}}